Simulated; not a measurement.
{"formula": "CuScSb2S5", "space_group": "Cmc2_1", "property": "point defect", "of": {"defect": "N on S's site", "site": ["S", "4a", 0, 0.2115, 0.795]}, "method": {"name": "HSE06 supercell at one k-point, with the atoms held where r²SCAN+rVV10 left them after a search in PBEsol, and corrected for its size", "program": "VASP 6.6.1, with our DFT code for the band gap and the permittivities, and pydefect 0.10.1 for the correction"}, "notes": ["Only the nearest neighbours are listed, so longer bonds may be left out.", "A shallow level's depth isn't the hybrid's own, since the model takes its mass and permittivity from the study in r²SCAN.", "The remaining notes are on the crystal's structure and ground state.", "r²SCAN+rVV10 puts Cu's and Ag's filled d levels too high, so such a compound's gap is typically 0.6 to 1.1 eV too narrow, and can close."], "structure": {"cell": {"a": 3.777, "b": 17.925, "c": 11.718}, "sites": [["Cu", "4a", 0, 0.0737, 0], ["Sc", "4a", 0, 0.2997, 0.4495], ["Sb", "4a", 0, 0.3491, 0.7845], ["Sb", "4a", 0, 0.4123, 0.1866], ["S", "4a", 0, 0.0058, 0.163], ["S", "4a", 0, 0.1524, 0.4346], ["S", "4a", 0, 0.189, 0.0922], ["S", "4a", 0, 0.2115, 0.795], ["S", "4a", 0, 0.4412, 0.395]], "relaxed_in": "r²SCAN+rVV10", "starting_structure": "a calculated one from the Alexandria database"}, "values": {"host_band_gap_eV": 1.58, "stable_charges": [0, -1], "transition_levels": [{"charges": "0/-1", "above_valence_band_eV": 0.03, "below_conduction_band_eV": 1.55, "kind": "shallow acceptor"}]}, "ground_state": {"method": "r²SCAN+rVV10", "program": "our DFT code", "energy_above_hull_meV_per_atom": 16, "magnetic_order": "none"}, "notes_on_the_results": {"notes": ["Charges from +3 to −1 were calculated, in a supercell of 54 atoms whose images lie 10.6 Å apart. There, at one mean-value k-point, away from Γ, VASP relaxed 19 defect structures with PBEsol, and then, with r²SCAN+rVV10, the best at each charge that the defect held. A relaxation stops, often at its first step in the second functional, once it is predicted to gain under 4 meV more in the first or 8 meV in the second, and that gain is counted. One that runs out of steps may have up to 50 meV left. The size correction (after Kumagai and Oba) uses a static permittivity of 13 to 40 by axis. Of three sites it is on the one that is lowest at a charge of −1, by 0.21 and 0.47 eV in PBEsol. Its other charges were started only there, and on another site its levels may differ. Of the five sites that S has, only three were calculated.", "VASP then ran HSE06 on four of the defect's structures and on the perfect cell, with the atoms held. Those are the states that were stable in r²SCAN or might become so, and the hybrid hasn't tested any other charge. The valence-band top is the perfect cell's highest level, moved by r²SCAN's step from its k-point to the true top, and the gap of 1.6 eV is HSE06's by our DFT code. These values leave out spin–orbit coupling, which narrows the ground state's gap by 0.02 eV.", "As the Fermi level rises through the gap, the defect's charge goes from 0 to −1. (0/−1) is shallow: no deeper state of its hole was found, and a hydrogen-like model with a calculated band mass of 0.82 free-electron masses binds it by roughly 0.027 eV. No positive state was found to be stable in the gap (though the crossing (+2/−1) lies only 0.08 eV inside the valence band).", "Counting from the valence-band top, the study from r²SCAN+rVV10's energies, in the same gap, has (0/−1) shallow, about 0.027 eV from the valence-band top by a hydrogen-like model.", "At a charge of −1, it has 1 Sb at 2.03 Å and 2 Sc at 2.08 Å, where S had 1 Sb at 2.47 Å and 2 Sc at 2.62 Å, and lies 0.5 Å off the site."], "on_the_method": {"known_error": "Only two deep acceptors' levels were checked, which were 0.06 and 0.13 eV deeper than measured."}}, "run_times": {"this_property": ["Our DFT code, r²SCAN single point, 2 runs (18 atoms): 16 s (24 k-points) and 47 s (120 k-points) on 4 vCPUs (AMD EPYC).", "Our DFT code, r²SCAN single point with band energies, 2 runs (18 atoms, 81 k-points): 16 s (bands at 16 k-points) and 26 s (bands at 86 k-points) on 16 vCPUs (AMD EPYC).", "Our DFT code, HSE06 single point with band energies (18 atoms, 60 k-points, bands at 2 k-points): 2.4 min on 32 vCPUs (Intel Xeon).", "Our DFT code, r²SCAN single point with band energies (18 atoms, 81 k-points, bands at 4 k-points): 25 s on 4 vCPUs (Intel Xeon).", "Our DFT code, r²SCAN DFPT Γ-point phonons, permittivity and Born charges with their ground state (18 atoms, 81 k-points, further k-points of its own for the field's response): 2.3 min on 16 vCPUs (Intel Xeon).", "pydefect, finite-size charge corrections, 24 runs: 2 to 3 s each on 4 vCPUs (AMD EPYC), summing to 56 s.", "Its runs, timed or not, include those on the perfect crystal, and the semilocal search for the defect's structures."]}}